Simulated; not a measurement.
{"material": "amorphous SiO₂/largely crystalline HfO₂ with an oxide layer of 50% Ce and 50% Ti", "family": "dipole layers between amorphous silica and largely crystalline hafnia", "design": {"dopant": "Ti", "codopant": "Ce", "share": 50}, "added_cations_1e14_per_cm2": {"Ce": 3.63, "Ti": 3.63}, "method": "Learned potentials made this structure. NEP89 quenched the two films, and PET-MAD relaxed them, and then, with every mass set to 25 u, melted the middle of the stack at 5000 K, held it at 3200 K for 4.5 ps, cooled it to 1400 K in 9 ps and then to 100 K, and relaxed it. r²SCAN at 500 eV (PAW, Γ point, dipole correction) then relaxed it for up to 12 steps, towards 0.12 eV/Å. Atoms tagged 0 stayed where the potentials put them, and those tagged 2 moved as one body. The undoped stacks' and crystalline oxides' values were calculated beforehand in the DFT code, with the same PAW files. A threshold shift is the vacuum step of a blank, which is the same stack with a layer of HfO₂, less this stack's.", "check_against_measurements": "This method missed its check: for six elements, differences between mean shifts were 0.32 V off, where 0.25 was allowed and predicting no change gives 0.44. That supports a large change's direction, and not its size. The other quantities are unchecked. No measured shift was compared for Ce. Measured with Ti alone, in other stacks: about +0.25 V for 1 nm of its oxide (Maeng et al., Applied Physics Letters 96, 082905, 2010).", "limits": "There is no silicon channel, gate metal or fixed charge, and the layer was put at the interface by hand. The potentials have no explicit long-range electrostatics. PET-MAD's energies favour large dipoles more than r²SCAN's do, so it probably exaggerates differences between layers. The slab's free faces can set its gap. The melt's height is fixed by an assumed volume for each oxide, which the added thickness mostly repeats.", "note": "This is one small glass. Its step scatters from glass to glass by 0.6 to 1.2 V, depending on the layer, so only the mean of many is a prediction. A state's shares are as the DFT code divides it among the atoms, and another division would give other shares.", "zero_of_the_shifts": "The blank only adds HfO₂ to HfO₂, which should shift nothing, yet its vacuum step lies 0.26 ± 0.05 V from that of the stack with no layer, for an unknown cause. So the zero of these shifts is unsure by about that much, and those from the blank were mostly more negative than the measured ones.", "threshold_shift_of_all_cells_V": {"mean": -0.348, "standard_error": 0.055, "cells": 124, "mean_from_the_stack_with_no_layer": -0.085}, "r2SCAN": {"vacuum_step_hafnia_less_silica_eV": -0.795, "slab_gap_eV": 1.372, "highest_filled_state_shares": {"Si": 0.0, "O": 0.88, "Hf": 0.02, "Ce": 0.08, "Ti": 0.01}, "lowest_empty_state_shares": {"Si": 0.0, "O": 0.03, "Hf": 0.0, "Ce": 0.97, "Ti": 0.0}, "threshold_shift_V": -1.118, "largest_force_left_eV_per_angstrom": 0.103, "dopants": {"Ce": {"effective_coordination_number": 5.95, "oxygen_bond_angstrom": 2.292, "share_of_its_oxygens_on_Si": 0.43, "share_of_its_oxygens_on_Hf": 0.62}, "Ti": {"effective_coordination_number": 4.08, "oxygen_bond_angstrom": 1.859, "share_of_its_oxygens_on_Si": 0.53, "share_of_its_oxygens_on_Hf": 0.41}}, "Si_O_Si_bridges": 41, "oxygens_on_one_Si": 14, "O_O_bonds": 0}, "structure_from_the_learned_potentials": {"cell_angstrom": [10.5, 10.5, 29.0], "elements": "Si Si O O O O Si Si O Si Si Si O O Si O O O O O Si Si Si O Si Si O O Si Si O Si O O O O O Si Si O O O O O O O O O O O Si O Si O O O Si O O O Si O O O O O O O O Si Si O O O O O O O O Hf Hf O Hf Hf O O Hf O O Hf Hf O O O Hf O O O O O O O Hf O O Hf Hf Hf Hf O O Hf Hf O O O Hf Hf O O O O O O Hf O O Hf Hf O O O O Hf O O Hf O O O Hf O Hf O Ce Ce O O Ce O O Ce O O O Ti Ti O O O O O O O Ti Ti O O", "tags": "010100010111011111010101011000001110111100011011101101011010000110011010122222112222222112211212121211111112222112212221112122121212211111221111111111111111111111111111", "positions_angstrom": [[0.085, 1.847, 6.22], [1.044, 8.128, 9.317], [5.733, 1.923, 8.882], [1.76, 1.598, 11.018], [9.48, 2.924, 5.589], [9.494, 8.159, 6.16], [8.336, 3.964, 6.215], [1.688, 8.049, 12.34], [6.788, 7.422, 5.93], [3.119, 1.011, 11.721], [6.835, 1.217, 9.835], [5.147, 9.509, 10.386], [6.843, 3.628, 5.641], [3.679, 9.832, 16.035], [4.861, 3.644, 15.638], [2.916, 0.291, 13.128], [5.76, 9.034, 11.814], [2.976, 7.752, 18.154], [8.656, 5.58, 6.111], [5.398, 0.665, 13.973], [0.212, 9.227, 6.511], [4.399, 3.784, 11.234], [4.4, 2.756, 8.487], [10.17, 3.214, 10.006], [8.275, 7.118, 6.592], [8.686, 7.004, 9.692], [1.508, 8.701, 10.797], [4.267, 8.167, 5.148], [3.259, 9.254, 5.899], [3.869, 7.798, 8.267], [1.657, 8.867, 5.787], [5.261, 3.991, 5.902], [6.486, 6.623, 12.076], [8.148, 5.59, 10.337], [1.452, 6.46, 12.041], [4.216, 2.88, 5.277], [6.409, 10.161, 9.605], [0.482, 2.607, 11.293], [7.114, 8.154, 11.966], [4.166, 2.334, 11.994], [1.594, 2.156, 5.671], [10.28, 0.24, 6.024], [2.362, 7.375, 8.695], [4.711, 8.155, 9.6], [3.113, 8.152, 13.188], [8.092, 7.309, 8.212], [8.307, 1.576, 9.277], [3.936, 0.062, 10.651], [8.065, 4.632, 12.904], [3.715, 9.208, 7.469], [7.252, 5.199, 11.664], [8.109, 8.149, 10.685], [5.203, 6.975, 5.828], [5.969, 4.215, 11.245], [8.313, 3.641, 7.796], [9.935, 1.84, 12.253], [9.474, 1.795, 13.816], [0.012, 2.103, 7.821], [10.305, 7.088, 9.571], [4.516, 6.73, 7.267], [3.172, 1.799, 5.948], [5.078, 5.465, 5.202], [3.427, 1.845, 7.559], [3.576, 4.976, 11.966], [3.768, 3.505, 9.768], [3.462, 0.288, 5.391], [4.916, 3.97, 7.514], [10.273, 2.972, 14.612], [6.683, 1.531, 11.426], [9.313, 2.744, 8.69], [2.025, 5.074, 12.59], [0.502, 9.185, 8.129], [0.402, 2.483, 20.015], [4.312, 4.257, 22.039], [1.835, 2.502, 23.796], [4.644, 6.007, 23.85], [9.894, 2.499, 23.851], [1.835, 6.004, 23.797], [2.942, 2.574, 20.111], [7.006, 7.863, 16.111], [3.201, 9.504, 22.323], [7.084, 9.505, 23.795], [5.789, 7.753, 23.425], [0.538, 4.249, 23.426], [4.312, 0.755, 22.04], [1.784, 7.754, 21.838], [0.537, 7.75, 23.425], [8.144, 9.495, 20.239], [8.036, 8.097, 18.102], [0.54, 0.75, 23.426], [8.452, 9.502, 22.323], [2.76, 4.412, 18.088], [5.507, 7.706, 17.683], [9.564, 0.751, 22.038], [4.14, 2.528, 18.399], [7.034, 7.75, 21.838], [7.725, 5.957, 16.764], [1.835, 9.502, 23.796], [2.946, 0.769, 18.27], [7.086, 6.005, 23.798], [0.095, 0.684, 18.213], [5.296, 4.25, 18.288], [6.747, 4.29, 19.742], [6.262, 2.974, 16.168], [5.512, 0.956, 17.882], [1.588, 7.747, 19.691], [1.52, 4.227, 19.703], [3.2, 6.006, 22.324], [5.787, 0.753, 23.426], [4.643, 9.503, 23.85], [7.082, 2.502, 23.795], [4.063, 9.524, 18.145], [9.501, 9.52, 18.664], [9.895, 6.0, 23.848], [1.784, 4.253, 21.84], [0.282, 3.877, 17.96], [8.451, 2.5, 22.324], [8.451, 6.001, 22.323], [4.641, 2.506, 23.852], [0.181, 7.941, 18.156], [5.599, 2.468, 19.954], [9.693, 0.327, 14.431], [9.562, 4.249, 22.04], [8.141, 2.39, 20.222], [3.201, 2.505, 22.323], [7.034, 0.752, 21.839], [2.971, 6.006, 20.128], [5.786, 4.254, 23.427], [9.381, 2.404, 18.539], [7.032, 4.254, 21.84], [8.105, 6.108, 20.119], [1.784, 0.755, 21.838], [9.562, 7.752, 22.036], [6.771, 7.793, 19.667], [3.622, 2.786, 16.242], [10.14, 5.265, 15.899], [6.656, 0.759, 19.788], [5.601, 6.133, 19.832], [4.313, 7.755, 22.037], [9.894, 9.5, 23.85], [1.533, 0.738, 19.736], [0.448, 5.952, 19.762], [4.205, 6.004, 18.349], [2.926, 9.473, 20.078], [4.747, 6.354, 14.012], [1.309, 3.987, 15.939], [0.399, 9.494, 20.12], [8.634, 2.258, 16.553], [8.117, 4.346, 15.211], [2.28, 5.06, 14.183], [5.267, 3.664, 14.019], [9.418, 6.04, 18.067], [7.085, 10.004, 16.05], [8.209, 4.112, 18.417], [6.689, 6.253, 14.697], [6.107, 2.014, 13.14], [7.095, 1.172, 16.63], [7.94, 8.695, 13.211], [5.299, 8.298, 14.732], [0.454, 8.537, 13.257], [9.027, 8.148, 15.613], [4.495, 5.242, 15.976], [8.027, 0.656, 18.3], [1.139, 3.87, 12.049], [4.066, 9.741, 14.34], [9.465, 9.048, 14.165], [7.837, 2.11, 13.928], [5.567, 9.501, 19.637]]}, "structure_after_r2SCAN": {"cell_angstrom": [10.5, 10.5, 29.0], "elements": "Si Si O O O O Si Si O Si Si Si O O Si O O O O O Si Si Si O Si Si O O Si Si O Si O O O O O Si Si O O O O O O O O O O O Si O Si O O O Si O O O Si O O O O O O O O Si Si O O O O O O O O Hf Hf O Hf Hf O O Hf O O Hf Hf O O O Hf O O O O O O O Hf O O Hf Hf Hf Hf O O Hf Hf O O O Hf Hf O O O O O O Hf O O Hf Hf O O O O Hf O O Hf O O O Hf O Hf O Ce Ce O O Ce O O Ce O O O Ti Ti O O O O O O O Ti Ti O O", "tags": "010100010111011111010101011000001110111100011011101101011010000110011010122222112222222112211212121211111112222112212221112122121212211111221111111111111111111111111111", "positions_angstrom": [[0.085, 1.847, 6.22], [1.038, 8.127, 9.284], [5.733, 1.923, 8.882], [1.751, 1.621, 10.875], [9.48, 2.924, 5.589], [9.494, 8.159, 6.16], [8.336, 3.964, 6.215], [1.647, 8.066, 12.235], [6.788, 7.422, 5.93], [3.099, 1.031, 11.582], [6.848, 1.188, 9.781], [5.159, 9.518, 10.319], [6.843, 3.628, 5.641], [3.553, 9.875, 15.827], [4.784, 3.721, 15.386], [2.845, 0.323, 12.983], [5.776, 9.072, 11.755], [2.885, 7.811, 17.888], [8.656, 5.58, 6.111], [5.337, 0.724, 13.882], [0.212, 9.227, 6.511], [4.365, 3.804, 11.157], [4.4, 2.756, 8.487], [10.155, 3.27, 9.977], [8.275, 7.118, 6.592], [8.712, 6.999, 9.665], [1.467, 8.767, 10.736], [4.267, 8.167, 5.148], [3.259, 9.254, 5.899], [3.869, 7.798, 8.267], [1.657, 8.867, 5.787], [5.261, 3.991, 5.902], [6.449, 6.633, 11.912], [8.16, 5.576, 10.258], [1.41, 6.484, 11.886], [4.216, 2.88, 5.277], [6.424, 10.137, 9.516], [0.481, 2.609, 11.217], [7.108, 8.154, 11.897], [4.146, 2.34, 11.884], [1.594, 2.156, 5.671], [10.28, 0.24, 6.024], [2.362, 7.375, 8.695], [4.717, 8.135, 9.595], [3.089, 8.183, 13.024], [8.092, 7.309, 8.212], [8.326, 1.556, 9.256], [3.941, 0.072, 10.546], [7.99, 4.617, 12.784], [3.715, 9.208, 7.469], [7.208, 5.201, 11.536], [8.162, 8.15, 10.67], [5.203, 6.975, 5.828], [5.933, 4.227, 11.101], [8.313, 3.641, 7.796], [9.932, 1.811, 12.146], [9.438, 1.799, 13.701], [0.012, 2.103, 7.821], [10.324, 7.062, 9.533], [4.516, 6.73, 7.267], [3.172, 1.799, 5.948], [5.078, 5.465, 5.202], [3.427, 1.845, 7.559], [3.541, 5.017, 11.845], [3.703, 3.525, 9.711], [3.462, 0.288, 5.391], [4.916, 3.97, 7.514], [10.248, 2.988, 14.454], [6.673, 1.492, 11.364], [9.313, 2.744, 8.69], [1.991, 5.115, 12.458], [0.502, 9.185, 8.129], [0.29, 2.556, 19.763], [4.194, 4.334, 21.756], [1.717, 2.579, 23.514], [4.526, 6.084, 23.567], [9.776, 2.576, 23.568], [1.717, 6.081, 23.514], [2.838, 2.664, 19.823], [6.946, 7.928, 15.888], [3.083, 9.581, 22.04], [6.966, 9.582, 23.512], [5.671, 7.83, 23.142], [0.42, 4.326, 23.143], [4.194, 0.832, 21.757], [1.666, 7.831, 21.555], [0.419, 7.827, 23.142], [8.042, 9.576, 19.956], [7.94, 8.168, 17.856], [0.422, 0.827, 23.143], [8.334, 9.58, 22.04], [2.661, 4.498, 17.792], [5.42, 7.787, 17.419], [9.446, 0.828, 21.756], [4.063, 2.582, 18.144], [6.916, 7.827, 21.555], [7.594, 6.012, 16.542], [1.717, 9.579, 23.514], [2.866, 0.847, 18.013], [6.968, 6.082, 23.515], [0.009, 0.763, 17.93], [5.201, 4.314, 18.021], [6.656, 4.366, 19.459], [6.176, 3.042, 15.918], [5.434, 1.008, 17.59], [1.486, 7.821, 19.418], [1.43, 4.299, 19.435], [3.083, 6.083, 22.041], [5.669, 0.83, 23.143], [4.525, 9.58, 23.567], [6.964, 2.579, 23.512], [3.961, 9.582, 17.919], [9.416, 9.595, 18.388], [9.777, 6.078, 23.565], [1.666, 4.33, 21.557], [0.208, 3.928, 17.704], [8.333, 2.577, 22.042], [8.334, 6.078, 22.04], [4.523, 2.583, 23.569], [0.104, 8.026, 17.899], [5.498, 2.523, 19.669], [9.676, 0.343, 14.336], [9.444, 4.326, 21.757], [8.027, 2.462, 19.939], [3.083, 2.582, 22.04], [6.916, 0.829, 21.556], [2.868, 6.067, 19.845], [5.668, 4.331, 23.144], [9.287, 2.476, 18.293], [6.914, 4.332, 21.558], [8.001, 6.178, 19.834], [1.666, 0.832, 21.556], [9.444, 7.829, 21.753], [6.669, 7.864, 19.41], [3.546, 2.856, 15.969], [10.046, 5.313, 15.678], [6.567, 0.819, 19.516], [5.5, 6.204, 19.556], [4.195, 7.832, 21.754], [9.776, 9.578, 23.567], [1.428, 0.817, 19.459], [0.352, 6.022, 19.486], [4.115, 6.075, 18.086], [2.819, 9.547, 19.794], [4.693, 6.442, 13.806], [1.25, 4.043, 15.744], [0.293, 9.582, 19.848], [8.542, 2.343, 16.308], [8.055, 4.389, 15.065], [2.238, 5.162, 14.046], [5.197, 3.731, 13.779], [9.335, 6.134, 17.822], [7.074, 10.054, 15.797], [8.127, 4.184, 18.139], [6.626, 6.321, 14.474], [6.076, 2.042, 13.024], [7.006, 1.219, 16.367], [7.889, 8.63, 13.2], [5.235, 8.368, 14.556], [0.439, 8.512, 13.197], [9.038, 8.165, 15.533], [4.441, 5.311, 15.74], [7.945, 0.731, 18.024], [1.144, 3.856, 11.996], [4.004, 9.797, 14.165], [9.451, 9.053, 14.086], [7.805, 2.109, 13.797], [5.465, 9.574, 19.38]]}, "run_times": ["melt and quench of 2 cells with the learned potential PET-MAD, 64 runs (168 atoms): 2,435 to 5,540 s each on 4 vCPUs (AMD EPYC, Intel Xeon).", "r²SCAN relaxation, 128 runs (168 atoms): 388 to 6,854 s each on 16 vCPUs (AMD EPYC, Intel Xeon).", "HSE06 single point, 3 runs (168 atoms): 588 to 840 s each on 16 vCPUs (AMD EPYC)."]}